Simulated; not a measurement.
{"formula": "Nb9VO25", "space_group": "I-4", "property": "elastic stiffness", "method": {"name": "r²SCAN, from the stresses under small strains with the atoms relaxed, at 0 K", "program": "dft", "known_error": "In our tests of r²SCAN on semiconductors and insulators without moments, the bulk modulus was typically 6% from the measured one (167 crystals), and the shear modulus 4%, mostly too high (57)."}, "notes": ["The remaining notes are on the crystal's structure and ground state.", "In our tests on thirteen oxides of pentavalent V, the gap in r²SCAN was from 13% narrower than the measured one to 30% wider, and more often wider."], "caution": "Some of these results are doubtful; see the notes after them.", "values": {"bulk_modulus_GPa": null, "shear_modulus_GPa": null, "young_modulus_GPa": null, "poisson_ratio": null, "elastically_stable": null, "elastic_constants_GPa": null, "density_g_per_cm3": 4.49}, "structure": {"cell": {"a": 15.79, "c": 3.818}, "sites": [["Nb", "2a", 0, 0, 0], ["Nb", "8g", 0.106, 0.2183, 0.0002], ["Nb", "8g", 0.1161, 0.6752, 0.992], ["V", "2c", 0, 0.5, 0.25], ["O", "2b", 0, 0, 0.5], ["O", "8g", 0.012, 0.7204, 0.9924], ["O", "8g", 0.0515, 0.116, 0.0013], ["O", "8g", 0.055, 0.4271, 0.4894], ["O", "8g", 0.112, 0.2513, 0.4979], ["O", "8g", 0.1473, 0.6584, 0.5012], ["O", "8g", 0.1764, 0.783, 0.0076]], "relaxed_in": "r²SCAN", "starting_structure": "a calculated one from the Materials Project"}, "ground_state": {"method": "r²SCAN", "program": "dft", "energy_above_hull_meV_per_atom": 0, "magnetic_order": "none"}, "notes_on_the_results": {"notes": ["A strain of about 1% moves atoms by up to 0.17 Å, too far for the stresses to be taken as linear in it, so there are no reliable elastic constants. The crystal is very soft along that motion, or unstable. Atoms of the site Nb1, counting that element's sites in the structure's order, move furthest, one of them roughly along c, under the strain ε₃ = +1%, ε₄ = +1.5%, ε₆ = +1.5% (x along a and y in the plane of a and b).", "A linear fit to the stresses all the same gives, in GPa, C₁₁ = 265, C₁₂ = 75.8, C₁₃ = 114, C₃₃ = 309, C₄₄ = 51.1, C₆₆ = 108, C₁₆ = −53.6 (atoms relaxed under strains of about 1%, x along a and y in the plane of a and b). Hill's mean of those gives a bulk modulus of 159 GPa and a shear modulus of 70.4 GPa. These numbers may be far off, and don't count as results."]}, "run_times": {"this_property": ["r²SCAN relaxation in a fixed cell for the elastic constants, 4 runs (35 atoms, 40 k-points): from 92 s (10 steps) to 2.5 min (9 steps) on 16 vCPUs (AMD EPYC), summing to 7.5 min."]}}